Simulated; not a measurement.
{"formula": "Pd2PtZn9", "space_group": "P-1", "property": "relaxed structure and formation energy", "method": {"name": "r²SCAN", "program": "dft", "known_error": "On alloys and other crystals with few anions or none in our tests, it missed measured formation enthalpies by 0.05 eV per atom and volumes by 1.5% on average. Its competing phases and elements may have used any of our builds. Put on one zero, their energies agreed within 0.13 meV per atom in nine of ten, but about one magnetic run in fifty ended in another state."}, "notes": ["The values with spin–orbit coupling rest on a further run, with no atom moved. All the others leave it out.", "The hull is built from a list of measured and predicted phases of these elements, in the same method. Most of those were relaxed by a learned potential and then loosely by DFT, which in a few left the potential's cell as it was.", "In our tests the cohesive energies of 22 transition metals missed by 0.4 eV per atom on average, and a compound carries its elements' errors in proportion.", "The states at the Fermi level are averaged over about 0.1 eV.", "A label such as Zn1 counts that element's sites, in the structure's order.", "The formation energy is relative to fcc Pd (ferromagnetic in r²SCAN, unlike the real metal; the moments lower that metal by about 10 meV per Pd atom), fcc Pt and hcp Zn.", "Our list of phases has no other structure of this formula, so none was compared."], "structure": {"cell": {"a": 4.684, "b": 5.165, "c": 7.242, "alpha": 103.71, "beta": 90.22, "gamma": 91.61}, "sites": [["Pd", "2i", 0.4433, 0.5892, 0.8188], ["Pt", "1a", 0, 0, 0], ["Zn", "1c", 0, 0.5, 0], ["Zn", "2i", 0.066, 0.3321, 0.3328], ["Zn", "2i", 0.083, 0.1636, 0.6641], ["Zn", "2i", 0.4129, 0.7477, 0.4955], ["Zn", "2i", 0.4649, 0.9041, 0.161]], "relaxed_in": "r²SCAN", "before_relaxation": {"source": "a calculated one from the Alexandria database", "space_group": "P-1", "cell": {"a": 4.721, "b": 5.255, "c": 7.348, "alpha": 103.71, "beta": 90.12, "gamma": 91.02}, "sites": [["Pd", "2i", 0.4432, 0.5882, 0.8188], ["Pt", "1a", 0, 0, 0], ["Zn", "1c", 0, 0.5, 0], ["Zn", "2i", 0.0656, 0.331, 0.3322], ["Zn", "2i", 0.0778, 0.1639, 0.6637], ["Zn", "2i", 0.4173, 0.7487, 0.4962], ["Zn", "2i", 0.468, 0.9042, 0.1597]]}}, "values": {"formation_energy_eV_per_atom": -0.333, "energy_above_hull_meV_per_atom": 65, "cohesive_energy_eV_per_atom": 2.59, "band_gap_eV": 0.0, "states_at_fermi_level_per_eV_per_atom": 0.21, "unenhanced_sommerfeld_coefficient_mJ_per_K2_per_mol_of_atoms": 0.49, "density_g_per_cm3": 9.72, "volume_Å3_per_atom": 14.18, "magnetic_order": "none", "formation_energy_with_spin_orbit_eV_per_atom": -0.326, "band_gap_with_spin_orbit_eV": 0.0, "states_at_fermi_level_with_spin_orbit_per_eV_per_atom": 0.21, "dimensions_of_bonding": 3, "is_polar": false, "nearest_neighbours_Å": {"Zn–Zn": 2.54, "Pd–Zn": 2.55, "Pt–Zn": 2.58}, "neighbours": {"Pd": "10 Zn at 2.55 to 3.01 Å, 1 Pd at 3.03 Å and 1 Pt at 3.08 Å", "Pt": "10 Zn at 2.58 to 2.85 Å and 2 Pd at 3.08 Å", "Zn1": "4 Pd (2 at 2.55 and 2 at 3.01 Å), 2 Pt at 2.58 Å and 6 Zn (2 at 2.67, 2 at 2.77 and 2 at 3.00 Å)", "Zn2": "2 Pd at 2.61 and 2.70 Å, 1 Pt at 2.62 Å and 9 Zn at 2.64 to 2.98 Å [anticuboctahedron]", "Zn3": "10 Zn at 2.54 to 2.91 Å, 1 Pd at 2.75 Å and 1 Pt at 2.78 Å [anticuboctahedron]", "Zn4": "2 Pd at 2.62 and 2.66 Å and 10 Zn at 2.64 to 2.82 Å [anticuboctahedron]", "Zn5": "7 Zn at 2.54 to 3.00 Å, 2 Pt at 2.58 and 2.85 Å and 3 Pd (1 at 2.61, 1 at 2.62 and 1 at 2.63 Å)"}, "lowest_mixture_of_other_formulas": [{"formula": "PdZn3", "space_group": "I4/mmm", "share_of_atoms": 0.667, "formation_energy_eV_per_atom": -0.376, "structure_is_from": "the Materials Project"}, {"formula": "PtZn3", "space_group": "I4/mmm", "share_of_atoms": 0.333, "formation_energy_eV_per_atom": -0.441, "structure_is_from": "the Materials Project"}], "energy_above_that_mixture_meV_per_atom": 65}, "notes_on_the_results": {"notes": ["DFT reaches this structure both by itself and after a learned potential has taken the relaxation's first steps. No distortion of lower symmetry was looked for, except any that an order of spins or orbitals brings, so the crystal may be unstable against one.", "No lower state came from starting with parallel spins."]}, "run_times": {"relaxation_and_ground_state": ["The learned potential PET-MAD, first guess at the structure, which DFT may not use (12 atoms): 6 s on 4 vCPUs (AMD EPYC).", "r²SCAN single point, 2 runs (12 atoms, spin-polarised): 24 s (60 k-points) and 26 s (64 k-points) on 4 vCPUs.", "r²SCAN single point, 4 runs (12 atoms): from 12 s (192 k-points, light settings) to 22 s (528 k-points) on 16 vCPUs, summing to 61 s.", "r²SCAN relaxation, 4 runs (12 atoms): from 10 s (90 k-points, 5 steps) to 41 s (528 k-points, 5 steps) on 16 vCPUs (AMD EPYC), summing to 85 s.", "r²SCAN single point with band energies (12 atoms, 280 k-points, bands at 665 k-points): 27 s on 16 vCPUs (Intel Xeon).", "r²SCAN single point with density of states (12 atoms, 120 k-points, 960-point k-mesh for the density of states): 14 s on 16 vCPUs (AMD EPYC).", "r²SCAN+SOC single point with density of states (12 atoms, 120 k-points, 960-point k-mesh for the density of states): 1.8 min on 16 vCPUs (Intel Xeon).", "Together these used 82 vCPU-minutes."]}}